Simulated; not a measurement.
{"formula": "MgPt7Ge2Bi2", "space_group": "I4/mmm", "property": "band gap", "method": {"name": "HSE06, without phonons or spin–orbit coupling, but for the values that name the coupling", "program": "dft", "known_error": "In our tests HSE06 closed several narrow gaps, of up to 0.3 eV, and an optical one of 0.75 eV. A zero can also be false where the real crystal has a lower symmetry."}, "structure": {"cell": {"a": 3.949, "c": 30.295}, "sites": [["Mg", "2a", 0, 0, 0], ["Pt", "2b", 0, 0, 0.5], ["Pt", "4e", 0, 0, 0.304], ["Pt", "8g", 0, 0.5, 0.0666], ["Ge", "4e", 0, 0, 0.384], ["Bi", "4e", 0, 0, 0.2104]], "relaxed_in": "r²SCAN", "starting_structure": "a calculated one from the Alexandria database"}, "values": {"band_gap_eV": 0.0, "band_gap_with_spin_orbit_eV": 0.0}, "ground_state": {"method": "r²SCAN", "program": "dft", "energy_above_hull_meV_per_atom": 69, "band_gap_eV": 0.0, "band_gap_with_spin_orbit_eV": 0.0, "magnetic_order": "none"}, "notes_on_the_results": {"notes": ["When HSE06 is made self-consistent with spin–orbit coupling, there is still no gap."]}, "run_times": {"this_property": ["HSE06 single point with band energies (12 atoms, 81 k-points, bands at 10 k-points): 72 s on 16 vCPUs (Intel Xeon).", "r²SCAN+SOC single point with band energies (12 atoms, 144 k-points, with a search for the band edges over many further k-points): 23 s on 16 vCPUs (Intel Xeon).", "HSE06+SOC single point with band energies (12 atoms, 81 k-points, bands at 3 k-points): 4.8 min on 32 vCPUs (Intel Xeon).", "Together these used 3.0 vCPU-hours."]}}